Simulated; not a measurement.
{"formula": "ZrW2O8", "space_group": "P2_13", "property": "the elastic constants, and the bulk, shear and Young's moduli", "method": {"name": "small strains, starting from the crystal as relaxed in r²SCAN+D3", "program": "our DFT code", "run_in": "r²SCAN+D3", "as_run": ["Our DFT code strained the relaxed crystal, in r²SCAN+D3."], "in_general": "The cell is strained slightly along each independent direction, its atoms are relaxed, and the elastic constants are read from the stresses, in the ground state's own method and magnetic order. The moduli are Hill's means for a dense polycrystal at 0 K. They say how a perfect crystal gives at first, and nothing of when it yields or breaks. Our DFT code, VASP or ABINIT gives the forces and stresses, and our own scripts fit the constants to them. Outside our DFT code they also relax the atoms, and they correct VASP's stress for its cutoff."}, "notes": ["Our DFT code strained the relaxed crystal, in r²SCAN+D3."], "caution": "Some of these results are doubtful; see the notes after them.", "structure": {"cell": {"a": 9.19}, "sites": [["Zr", "4a", 0.2515, 0.2515, 0.2515], ["W", "4a", 0.5912, 0.5912, 0.5912], ["W", "4a", 0.8498, 0.8498, 0.8498], ["O", "4a", 0.4836, 0.4836, 0.4836], ["O", "4a", 0.7409, 0.7409, 0.7409], ["O", "12b", 0.0364, 0.8067, 0.8167], ["O", "12b", 0.0438, 0.3029, 0.188]], "relaxed_in": "r²SCAN+D3", "starting_structure": "a measured one from the Crystallography Open Database"}, "values": {"bulk_modulus_in_GPa": 100, "shear_modulus_in_GPa": 32, "Young's_modulus_in_GPa": 86}, "notes_on_the_results": {"notes": ["Elastic constants in GPa (atoms relaxed under strains of about 1%): C₁₁ = 155, C₁₂ = 72.1, C₄₄ = 26.4.", "A polycrystal, by Hill's mean: bulk modulus 99.6 GPa, shear modulus 31.6 GPa, Young's modulus 85.8 GPa, Poisson's ratio 0.36."], "on_the_method": {"caveats": ["D3's coefficients change steeply with this crystal's size, which may have given it a false cell, energy, modulus or magnetic order."]}}, "run_times": {"this_calculation": ["Our DFT code, r²SCAN+D3 relaxation in a fixed cell for the elastic constants, 3 runs (44 atoms, 32 k-points): from 15 s (3 steps) to 64 s (6 steps) on 16 vCPUs (AMD EPYC), summing to 2.4 min."]}}